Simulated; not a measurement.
{"formula": "K2LiCrBr6", "space_group": "P-3m1", "property": "effective masses", "method": {"name": "r²SCAN+U+rVV10 without spin–orbit coupling or phonons, as the bare bands' conductivity masses, averaged over each edge's carriers at 300 K", "program": "The DFT code and BoltzTraP2 26.3.1", "known_error": "We have no test on magnets, whose masses depend strongly on the functional and the U."}, "notes": ["A carrier's mass is the harmonic mean over directions.", "The distance to the next band is the least at one k-point, among the states within 0.1 eV of the edge.", "The masses are averaged over magnetic domains.", "The moments are held in their order, which a real crystal may have lost at 300 K. Another order, even of nearly the same energy, can halve or double a heavy mass.", "Values are capped at 50 mₑ. A heavier mass is only rough, and the interpolation's noise can make it far too light.", "These masses can depend strongly on the U, and with the same U two codes differed by a quarter in one of our tests. Real carriers in such a crystal may hop as small polarons, which are left out.", "The remaining notes are on the crystal's structure and ground state.", "In our tests on five chlorides and bromides, the gap in r²SCAN with a U was up to 1.5 eV too narrow.", "r²SCAN+U+rVV10 can choose the wrong magnetic order, or give one to a crystal that really has none."], "structure": {"cell": {"a": 7.212, "c": 6.307}, "sites": [["K", "2d", "1/3", "2/3", 0.2926], ["Li", "1a", 0, 0, 0], ["Cr", "1b", 0, 0, 0.5], ["Br", "6i", 0.1638, 0.8362, 0.7328]], "relaxed_in": "r²SCAN+U+rVV10 (U = 1 eV on Cr)", "starting_structure": "a calculated one, made by putting other elements into a structure from the Materials Project or the Crystallography Open Database and relaxing it with the learned potential PET-OMat"}, "values": {"electron_mass_mₑ": 2.6, "electron_masses_by_direction_mₑ": {"in the ab plane": 1.7, "along c": "over 50"}, "electron_density_of_states_mass_mₑ": 5.4, "effective_density_of_conduction_states_at_300_K_per_cm3": 3.1e+20, "distance_to_the_next_conduction_band_of_its_spin_eV": 0.12, "hole_mass_mₑ": 1.3, "hole_masses_by_direction_mₑ": {"in the ab plane": 1.1, "along c": 2.4}, "hole_density_of_states_mass_mₑ": 1.3, "effective_density_of_valence_states_at_300_K_per_cm3": 3.7e+19, "distance_to_the_next_valence_band_of_its_spin_eV": 0.14}, "ground_state": {"method": "r²SCAN+U+rVV10", "program": "dft", "energy_above_hull_meV_per_atom": 1, "magnetic_order": "antiferromagnetic"}, "notes_on_the_results": {"notes": ["Electrons: 1.74 mₑ in the ab plane and 110 along c, with a harmonic mean of 2.59. Their density-of-states mass, with all bands and valleys, is 5.38 mₑ. At the edge's own wavevector, the next band of its spin lies 0.25 eV higher. Among the states within 0.1 eV of the edge, that vertical distance falls to about 0.12 eV.", "The magnetic cell is twice as large as the crystal's primitive cell. That folds the bands, so the next band can be the same one, brought from another wavevector."]}, "run_times": {"this_property": ["r²SCAN+U+rVV10 single point with band energies, 5 runs (20 atoms, 108 k-points, spin-polarised): from 16 s (bands at 32 k-points) to 2.2 min (bands at 320 k-points) on 16 vCPUs, summing to 6.3 min.", "BoltzTraP2, band interpolation and Boltzmann transport (20 atoms, 20 bands, 480 irreducible k-points): 5 s on 4 vCPUs (Intel Xeon).", "Together these used 1.7 vCPU-hours."]}}